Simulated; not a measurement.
{"formula": "Ni3Zn4", "space_group": "P6_3/m", "property": "orbital make-up of the electronic states", "method": {"name": "r²SCAN, with Löwdin's projections of the states", "program": "our DFT code", "known_error": "In our tests on 61 crystals, our DFT code and VASP agreed within 0.05 eV on a centre and 1 point on a share nine times in ten, but another choice of orbitals often changes a share by 10 to 60% of itself, and typically moves a centre by 0.1 eV, or by 0.3 for an early metal's d and 0.7 for a metal's p."}, "notes": ["Our DFT code projects the states on free atoms' orbitals, made orthogonal by Löwdin's method, and our own script averages over energy, so counts and shares are approximate.", "A shell's centre is the mean energy of the middle 80% of its filled states, over all its element's atoms, and its marks are the means around their 10% and 90% points. Its count includes its share of the bonds, so a formally empty shell has one too.", "In our tests against measurement (in arXiv:1505.05245 and arXiv:2007.11150), r²SCAN put the d states of Zn and Cd 1.6 to 3.2 eV too high.", "Energies are from the Fermi level, and states are counted down to −12 eV, or −17 for Zn 3d. A shell may have gaps between its marks, so its centre is a mean and needn't be a level. Weight in a distant band can pull a mark far out, and the centre too.", "Densities of states are of both spins, and are converged to about 5%, except beside narrow peaks and in dips. Those at the Fermi level are averaged over about 0.1 eV, so beside a steep edge they take in its tail.", "The rest of the states lies in shells that aren't named, such as most elements' outer s, or in no orbital, as between the atoms. Most metals' empty p shells aren't projected on, so their neighbours' counts and shares take in part of that weight."], "values": {"filled_shells": {"Ni 3d": {"electrons_per_atom": 9.1, "centre_eV": -1.62, "lower_mark_eV": -3.1, "upper_mark_eV": -0.6}, "Zn 3d": {"electrons_per_atom": 10.0, "centre_eV": -7.54, "lower_mark_eV": -8.2, "upper_mark_eV": -6.9}}, "states_at_the_fermi_level_per_eV_per_atom": 0.48, "mean_states_per_eV_per_atom_in_ranges_from_the_fermi_level": {"−1.5 to 0 eV": 1.37, "−0.3 to 0 eV": 0.66, "0 to 0.3 eV": 0.34, "0 to 1.5 eV": 0.31}, "shares_at_the_fermi_level_percent": {"Ni 3d": 61, "Zn 3d": 1, "the rest": 38}, "states_at_the_fermi_level_per_eV_per_atom_of_its_element": {"Ni 3d": 0.68, "Zn 3d": 0.011}}, "structure": {"cell": {"a": 6.819, "c": 4.152}, "sites": [["Ni", "6h", 0.4741, 0.098, 0.25], ["Zn", "2c", "1/3", "2/3", 0.25], ["Zn", "6h", 0.0428, 0.7923, 0.25]], "relaxed_in": "r²SCAN", "starting_structure": "a calculated one from the Open Quantum Materials Database"}, "ground_state": {"method": "r²SCAN", "program": "our DFT code", "energy_above_hull_meV_per_atom": 67, "magnetic_order": "none"}, "notes_on_the_results": {"notes": ["Within 1.5 eV of the Fermi level the density of states, per eV and atom and averaged over about 0.1 eV, is highest (2.04) at −1.00 eV. It stays above half of that from −1.53 to −0.48 eV, which reaches beyond those 1.5 eV. Within 1.5 eV of the Fermi level it is lowest (0.26) at the upper end of that range."]}, "run_times": {"this_property": ["Our DFT code, r²SCAN single point with density of states (14 atoms, 324 k-points, 1,936-point k-mesh for the density of states): 27 s on 16 vCPUs (AMD EPYC)."]}}